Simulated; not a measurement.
{"formula": "K3PdRh3O8", "space_group": "R-3m", "property": "relaxed structure and formation energy", "method": {"name": "r²SCAN", "program": "dft", "known_error": "On oxides and halides in our tests, it missed measured formation enthalpies by 0.07 eV per atom and volumes by 1% on average. Its competing phases and elements may have used any of our builds. Put on one zero, their energies agreed within 0.13 meV per atom in nine of ten, but about one magnetic run in fifty ended in another state."}, "notes": ["A learned potential took the relaxation's first steps, and DFT finished it. No distortion of lower symmetry was looked for, except any that an order of spins or orbitals brings, so the crystal may be unstable against one.", "The hull is built from a list of measured and predicted phases of these elements, in the same method. Most of those were relaxed by a learned potential and then loosely by DFT, which in a few left the potential's cell as it was.", "In our tests the cohesive energies of 22 transition metals missed by 0.4 eV per atom on average, and a compound carries its elements' errors in proportion.", "A label such as O1 counts that element's sites, in the structure's order.", "The formation energy is relative to bcc K, fcc Pd (ferromagnetic in r²SCAN, unlike the real metal; the moments lower that metal by about 10 meV per Pd atom), fcc Rh and O₂ molecules.", "Our list of phases has no other structure of this formula, so none was compared."], "caution": "Some of these results are doubtful; see the notes after them.", "structure": {"cell": {"a": 6.255, "c": 17.679}, "sites": [["K", "9d", 0.5, 0, 0.5], ["Pd", "3a", 0, 0, 0], ["Rh", "9e", 0.5, 0, 0], ["O", "6c", 0, 0, 0.2765], ["O", "18h", 0.1674, 0.8326, 0.6109]], "relaxed_in": "r²SCAN", "before_relaxation": {"source": "a calculated one from the Alexandria database", "space_group": "R-3m", "cell": {"a": 6.373, "c": 17.796}, "sites": [["K", "9d", 0.5, 0, 0.5], ["Pd", "3a", 0, 0, 0], ["Rh", "9e", 0.5, 0, 0], ["O", "6c", 0, 0, 0.2768], ["O", "18h", 0.1662, 0.8338, 0.6112]]}}, "values": {"formation_energy_eV_per_atom": -1.179, "energy_above_hull_meV_per_atom": 10, "cohesive_energy_eV_per_atom": 4.23, "band_gap_eV": 0.8, "gap_is_direct": false, "least_direct_gap_eV": 0.86, "density_g_per_cm3": 5.49, "volume_Å3_per_atom": 13.31, "magnetic_order": "none", "dimensions_of_bonding": 3, "is_polar": false, "nearest_neighbours_Å": {"Pd–O": 2.05, "Rh–O": 2.06, "K–O": 2.65}, "neighbours": {"K": "6 O (2 at 2.65 and 4 at 2.66 Å)", "Pd": "6 O at 2.05 Å [PdO₆ octahedron, angles 81 to 99°]", "Rh": "6 O (4 at 2.06 and 2 at 2.07 Å) [RhO₆ octahedron, angles 81 to 99°]", "O1": "3 Rh at 2.07 Å and 3 K at 2.65 Å", "O2": "1 Pd at 2.05 Å, 2 Rh at 2.06 Å and 2 K at 2.66 Å"}, "shortest_distances_of_other_pairs_Å": {"K–K": 3.13, "Pd–Rh": 3.13, "Rh–Rh": 3.13, "K–Pd": 3.46, "K–Rh": 3.46}, "lowest_mixture_of_other_formulas": [{"formula": "K2Rh3O6", "space_group": "C2/m", "share_of_atoms": 0.44, "formation_energy_eV_per_atom": -1.238, "structure_is_from": "Alexandria"}, {"formula": "K2PdRh2O6", "space_group": "C2/m", "share_of_atoms": 0.44, "formation_energy_eV_per_atom": -1.149, "structure_is_by_analogy": true}, {"formula": "K3Pd2O4", "space_group": "Cmcm", "share_of_atoms": 0.12, "formation_energy_eV_per_atom": -1.158, "structure_is_from": "the Materials Project"}], "energy_above_that_mixture_meV_per_atom": 10}, "notes_on_the_results": {"notes": ["Through its 6 O, Pd shares edges with 6 Rh. Through its 6 O, Rh shares edges with 2 Pd and 4 Rh. That count leaves out K.", "The relaxed crystal is itself among the listed phases, one from Alexandria.", "No moments survive from a start with parallel spins.", "The band gap is indirect, from a point near k = (0, 0.22, 1.44) to the zone-boundary point k = (0, 0.5, 1). The least direct gap lies at the zone-boundary point k = (0, 0.5, 1). Here k is in the reciprocal axes of the conventional cell.", "In our tests on compounds of Rh, Ir, Pd, Pt or Au with oxygen or a halogen, so narrow a gap in r²SCAN was typically 45 to 65% narrower than HSE06's, which may itself be too wide."]}, "run_times": {"relaxation_and_ground_state": ["The learned potential PET-MAD, first guess at the structure, which DFT may not use (15 atoms): 8 s on 4 vCPUs (AMD EPYC).", "r²SCAN single point, 2 runs (15 atoms): 15 s (4×4×4 k-mesh, spin-polarised) and 16 s (6×6×6 k-mesh) on 4 vCPUs (Intel Xeon).", "r²SCAN relaxation (15 atoms, 100 k-points, 4 steps): 8 s on 16 vCPUs (Intel Xeon).", "r²SCAN single point with band energies (15 atoms, 5×5×5 k-mesh, bands at 91 k-points): 16 s on 16 vCPUs (Intel Xeon).", "r²SCAN single point with band energies, 2 runs (15 atoms, 5×5×5 k-mesh): 13 s (bands at 19 k-points) and 16 s (bands at 30 k-points) on 4 vCPUs (Intel Xeon).", "Together these used 11 vCPU-minutes."]}}